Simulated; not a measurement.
{"formula": "RbNbO3", "space_group": "P4mm", "property": "phonon spectrum", "method": {"name": "harmonic phonons by finite displacements in r²SCAN", "program": "The DFT code for the forces and phonopy 4.13 for the interpolation, with our own scripts for the force constants and sums", "known_error": "In our tests of r²SCAN on insulators without moments, the highest optical frequency at Γ, without any longitudinal shift, was typically 1.3% from the measured one (91 crystals) and the entropy at 298 K 1.2% (62), with nine in ten within about 6 and 4%, but one soft polar mode was 30% too low."}, "notes": ["The force constants are from frozen waves at 10 distinct wavevectors, on a superlattice that is at least 15 Å across.", "The LO–TO splitting is from Born charges and ε∞ found by perturbation theory with r²SCAN.", "The optical frequencies at Γ are without the shift of the longitudinal modes.", "The sums over the modes are given whether or not the crystal survives to each temperature, and leave out anharmonicity and thermal expansion.", "An instability between the calculated wavevectors could be missed, as could a weak one to a uniform strain.", "The Debye temperature is that of a Debye spectrum with the same mean frequency, and can lie far from the usual one, which rests on the sound waves.", "The dispersion's lines are in the reciprocal axes of the conventional cell, and run from Γ up to the wave that doubles the primitive cell. A point with * is interpolated, which is least sure for the lowest branches, and can make a real mode imaginary. At ζ = 0 the longitudinal modes have their shift for that direction.", "The remaining notes are on the crystal's structure and ground state.", "The measured crystal that matches it was made under high pressure, and may be only metastable at normal pressure.", "A real form can lie above another if it is made at high pressure or temperature. DFT can also misrank two forms, as r²SCAN puts rutile above anatase, and hcp Co above bcc.", "The gap in r²SCAN is typically 20 to 30% too narrow, by our tests."], "caution": "The crystal's structure or ground state is in some doubt; see the notes after the results.", "structure": {"cell": {"a": 3.837, "c": 5.506}, "sites": [["Rb", "1a", 0, 0, 0], ["Nb", "1b", 0.5, 0.5, 0.5083], ["O", "1b", 0.5, 0.5, 0.1854], ["O", "2c", 0.5, 0, 0.5974]], "relaxed_in": "r²SCAN", "starting_structure": "a measured one from the Crystallography Open Database"}, "values": {"has_imaginary_modes": false, "highest_frequency_cm-1": 915, "optical_frequencies_at_gamma_cm-1": [114, 114, 124, 169, 169, 251, 283, 283, 417, 535, 535, 854], "highest_longitudinal_frequency_at_gamma_cm-1": 914, "frequencies_at_zone_boundary_cm-1": {"R": [62, 64, 90, 92, 135, 150, 282, 298, 348, 349, 365, 433, 481, 737, 879], "Z": [72, 72, 77, 82, 82, 117, 172, 172, 252, 283, 283, 449, 535, 535, 915], "M": [79, 79, 90, 111, 162, 162, 194, 335, 335, 387, 387, 440, 466, 783, 893], "X": [88, 91, 93, 102, 125, 169, 283, 300, 337, 349, 354, 452, 482, 751, 864], "A": [92, 99, 99, 111, 146, 146, 170, 337, 337, 385, 385, 440, 463, 779, 899]}, "dispersion_cm-1": {"(ζ, 0, 0)": {"ζ = 0": [0, 0, 0, 114, 114, 124, 169, 251, 262, 283, 388, 417, 535, 788, 854], "ζ = 1/8*": [29, 35, 57, 113, 120, 130, 198, 251, 276, 283, 389, 417, 530, 785, 858], "ζ = 1/4*": [57, 59, 89, 109, 113, 157, 262, 266, 284, 300, 384, 426, 514, 774, 865], "ζ = 3/8*": [75, 82, 101, 106, 113, 167, 283, 289, 323, 323, 368, 443, 494, 759, 866], "ζ = 1/2": [88, 91, 93, 102, 125, 169, 283, 300, 337, 349, 354, 452, 482, 751, 864]}, "(ζ, ζ, 0)": {"ζ = 0": [0, 0, 0, 114, 114, 124, 169, 251, 262, 283, 388, 417, 535, 788, 854], "ζ = 1/8*": [34, 42, 84, 118, 129, 138, 191, 259, 282, 292, 392, 419, 526, 783, 862], "ζ = 1/4": [53, 83, 107, 115, 139, 189, 204, 288, 318, 320, 376, 438, 501, 776, 877], "ζ = 3/8*": [72, 91, 95, 145, 145, 167, 199, 322, 337, 360, 376, 458, 465, 779, 889], "ζ = 1/2": [79, 79, 90, 111, 162, 162, 194, 335, 335, 387, 387, 440, 466, 783, 893]}, "(0, 0, ζ)": {"ζ = 0": [0, 0, 0, 114, 114, 153, 169, 169, 251, 283, 283, 447, 535, 535, 914], "ζ = 1/8*": [23, 23, 28, 109, 109, 150, 170, 170, 251, 283, 283, 447, 535, 535, 914], "ζ = 1/4*": [45, 45, 51, 98, 98, 140, 172, 172, 252, 283, 283, 447, 535, 535, 915], "ζ = 3/8*": [63, 63, 69, 87, 87, 125, 173, 173, 252, 283, 283, 448, 535, 535, 915], "ζ = 1/2": [72, 72, 77, 82, 82, 117, 172, 172, 252, 283, 283, 449, 535, 535, 915]}}, "density_of_states": {"bin_width_cm-1": 50, "percent_of_modes": [2, 17, 14, 9, 3, 9, 11, 8, 5, 5, 3, 0, 0, 0, 2, 4, 0, 6, 0]}, "mean_frequency_cm-1": 316, "mean_frequency_by_element_cm-1": {"Rb": 98, "Nb": 261, "O": 406}, "debye_temperature_of_the_mean_frequency_K": 606, "widest_gap_cm-1": 66, "branch_groups": [{"branches": 14, "range_cm-1": [0, 788], "kinetic_energy_percent": {"O": 58, "Rb": 21, "Nb": 21}}, {"branches": 1, "range_cm-1": [854, 915], "kinetic_energy_percent": {"O": 92}}], "zero_point_energy_meV_per_atom": 58.7, "vibrational_free_energy_meV_per_atom": {"50 K": 58, "100 K": 56, "200 K": 42, "298 K": 21, "600 K": -83, "1000 K": -277}, "vibrational_entropy_J_per_K_mol_atoms": {"50 K": 2.7, "100 K": 8.0, "200 K": 17.4, "298 K": 24.8, "600 K": 40.1, "1000 K": 52.3}, "isochoric_heat_capacity_J_per_K_mol_atoms": {"50 K": 5.1, "100 K": 10.5, "200 K": 16.8, "298 K": 20.0, "600 K": 23.3, "1000 K": 24.3}, "isochoric_specific_heat_at_298_K_J_per_g_K": 0.441, "mean_on_site_force_constant_N_per_m": {"Rb": 55, "Nb": 585, "O": 207}, "rms_displacement_along_one_axis_at_298_K_Å": {"Rb": 0.114, "Nb": 0.083, "O": 0.114}, "rms_displacement_along_one_axis_at_0_K_Å": {"Rb": 0.047, "Nb": 0.035, "O": 0.063}, "rms_displacement_by_axis_at_298_K_Å": {"Rb": {"c": 0.127, "perpendicular to c": 0.107}, "Nb": {"c": 0.107, "perpendicular to c": 0.068}, "O": {"c": 0.139, "perpendicular to c": 0.099}}}, "ground_state": {"method": "r²SCAN", "program": "dft", "energy_above_hull_meV_per_atom": 19, "magnetic_order": "none"}, "notes_on_the_results": {"notes": ["The zone's boundary is listed only where a wave doubles the cell. The softest mode there has 46% of its kinetic energy on Nb, 31% on Rb and 23% on O. O moves furthest.", "The remaining notes are on the crystal's structure and ground state.", "The crystal's relaxation moved far from the starting structure.", "Its volume ends 17% larger and its cell's c ends 28% longer than in the measured structure from which it began, which is beyond the usual error.", "The crystal lies 19 meV per atom above another structure of this formula, a measured one (COD 1530739) in space group P-1."]}, "run_times": {"this_property": ["r²SCAN single point, 29 runs: from 9 s (5 atoms, 256 k-points) to 32 s (10 atoms, 128 k-points) on 4 vCPUs (Intel Xeon), summing to 11 min.", "r²SCAN single point, 28 runs (20 atoms, 64 k-points): 11 to 63 s each on 16 vCPUs (Intel Xeon), summing to 8.5 min.", "r²SCAN DFPT permittivity and Born charges with their ground state (5 atoms, 100 k-points, further k-points of its own for the field's response): 26 s on 4 vCPUs (Intel Xeon).", "phonopy, phonon spectrum and thermal properties from given force constants (5 atoms): 2 s on 4 vCPUs (AMD EPYC).", "phonopy, phonon density of states from given force constants (5 atoms): 2 s on 4 vCPUs (AMD EPYC).", "phonopy, phonon dispersion from given force constants (5 atoms): 2 s on 4 vCPUs (AMD EPYC).", "Together these used 3.0 vCPU-hours."]}}